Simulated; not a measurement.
{"formula": "NdAlO3", "space_group": "R-3c", "property": "relaxed structure and ground state", "method": {"name": "PBE0", "program": "our DFT code", "in_general": "The crystal is relaxed with density functional theory in our DFT code, a plane-wave PAW code, using PBE0, a hybrid functional with a quarter of exact exchange, with spin. DFT starts from a learned potential's guess (PET-MAD or PET-OMat) where that lies near the starting structure, and from the starting structure too where the guess goes far. A few collinear magnetic orders are tried wherever a moment survives, and the relaxation keeps the starting symmetry unless such an order lowers it. All this is at 0 K, for perfectly ordered crystals, without zero-point energy, spin–orbit coupling, a Hubbard U or long-range dispersion forces. Here r²SCAN relaxes each crystal first and searches its magnetic orders. PBE0 then relaxes it again on a coarser k-mesh, and its energy is corrected to the usual mesh by the change that r²SCAN shows between the two. In HSE06, where we tested it, that leaves an error of about 2 meV per atom in an insulator, and up to 20 in a metal. Where both functionals give a crystal no moments and a gap of over 0.15 eV, and r²SCAN shows that the coarser mesh displaces its structure, that is corrected in the same way.", "caveats": ["Holding 4f in the core can leave false steps in formation energy against La and Lu, which keep it in the valence. We haven't measured them in PBE0. A frozen 4f shell overstates the lanthanides' contraction. In our r²SCAN tests against measured cells, insulators' volumes were typically 2% too large with Pr or Nd and 1 to 2% too small with Dy to Tm, against 0.5% too large with Y, La or Lu.", "Our PAW files hold the 4f electrons of Nd in the core, as those of a trivalent ion, so its 4f moments and levels are left out unless a method treats that shell by name."]}, "notes": ["Nd is calculated as trivalent, with its 4f electrons held in the core, so their moment and levels are left out. Its PAW file is pslibrary's, regenerated by Quantum ESPRESSO 7.5's atomic code with an added f projector that was set by agreement with VASP.", "Holding 4f in the core can leave false steps in formation energy against La and Lu, which keep it in the valence. We haven't measured them in PBE0. A frozen 4f shell overstates the lanthanides' contraction. In our r²SCAN tests against measured cells, insulators' volumes were typically 2% too large with Pr or Nd and 1 to 2% too small with Dy to Tm, against 0.5% too large with Y, La or Lu."], "structure": {"cell": {"a": 5.328, "c": 12.886}, "sites": [["Nd", "6a", 0, 0, 0.25], ["Al", "6b", 0, 0, 0], ["O", "18e", 0.4496, 0, 0.25]], "relaxed_in": "PBE0", "starting_structure": "a calculated one from the Materials Project", "before_relaxation": {"space_group": "R-3c", "cell": {"a": 5.331, "c": 12.89}, "sites": [["Nd", "6a", 0, 0, 0.25], ["Al", "6b", 0, 0, 0], ["O", "18e", 0.4509, 0, 0.25]]}}, "values": {"volume_Å3_per_atom": 10.56, "density_g_per_cm3": 6.89, "formation_energy_eV_per_atom": -3.428, "band_gap_eV": 6.58, "least_direct_gap_eV": 6.61, "magnetic_order_without_4f_moments": "none"}, "notes_on_the_results": {"notes": ["Relaxed NdAlO₃: space group R-3c, 10 atoms in the primitive cell, 10.56 Å³ per atom, 6.89 g/cm³", "Neighbours: Nd has 12 O (3 at 2.40, 6 at 2.66 and 3 at 2.93 Å) [distorted NdO₁₂ cuboctahedron]. Al has 6 O at 1.89 Å [AlO₆ octahedron]. O has 2 Al at 1.89 Å (164° apart) and 4 Nd (1 at 2.40, 2 at 2.66 and 1 at 2.93 Å). The shortest Nd–Al distance is 3.22 Å, Nd–Nd 3.75 Å and Al–Al 3.75 Å.", "Formation energy: −3.428 eV per atom, from double hcp Nd (space group P6_3/mmc), fcc Al (space group Fm-3m) and O₂ molecules.", "Magnetism: no moments. Nd's 4f moment is left out, since its 4f electrons are held in the core.", "r²SCAN had relaxed the crystal to 10.61 Å³ per atom.", "Band gap (PBE0): 6.58 eV, indirect, from the zone-boundary point k = (0, 0.5, 1) to Γ. The least direct gap is 6.61 eV, at Γ. On this structure r²SCAN's gap is 4.85 eV, and its least direct gap is 4.87 eV. Here k is in the reciprocal axes of the conventional cell."]}, "run_times": {"this_calculation": ["Our DFT code, r²SCAN single point, 4 runs (10 atoms): from 1 s (3×3×3 k-mesh) to 7 s (108 k-points, spin-polarised) on 4 vCPUs (AMD EPYC), summing to 15 s.", "Our DFT code, r²SCAN relaxation (10 atoms, 108 k-points, 6 steps): 8 s on 4 vCPUs (AMD EPYC).", "Our DFT code, PBE0 relaxation (10 atoms, 3×3×3 k-mesh, 6 steps): 32 s on 16 vCPUs (AMD EPYC).", "Our DFT code, r²SCAN single point with band energies, 2 runs (10 atoms, 108 k-points): 2 s (bands at 16 k-points) and 5 s (bands at 66 k-points) on 4 vCPUs (AMD EPYC).", "Our DFT code, PBE0 single point with band energies (10 atoms, 4×4×4 k-mesh, bands at 1 k-point): 16 s on 16 vCPUs (AMD EPYC).", "Together these used 15 vCPU-minutes."]}}